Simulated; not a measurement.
{"formula": "Nb2Co2GaBi", "space_group": "I-42d", "property": "elastic stiffness", "method": {"name": "r²SCAN, from the stresses under strains of about 1% with the atoms relaxed, at 0 K", "program": "dft", "known_error": "In our tests of r²SCAN on semiconductors and insulators without moments, the bulk modulus was typically 6% from the measured one (167 crystals), and the shear modulus 4%, mostly too high (57)."}, "notes": ["The constants are the independent ones, in Voigt's notation, with x along a and y in the plane of a and b.", "The first three moduli are a polycrystal's, as Hill's means of Reuss's and Voigt's bounds, and they give the sound speeds and the Debye temperature. The hydrostatic bulk modulus is a single crystal's, in the limit of zero pressure. The minimum conductivity is Cahill's estimate of what vibrations alone would carry in the same solid fully disordered, at high temperature, and isn't the crystal's.", "An elastically stable crystal can still have unstable vibrations.", "The values leave out spin–orbit coupling.", "The remaining notes are on the crystal's structure and ground state.", "r²SCAN puts the magnetic metals Cr, Fe and Co too low in energy beside many of their compounds, so one that has been made can seem unstable, most of all where that element is among its competing phases.", "In an intermetallic compound, boride, carbide or silicide of a transition metal, the gap in r²SCAN can be too wide as well as too narrow."], "values": {"bulk_modulus_GPa": 163, "shear_modulus_GPa": 83.1, "young_modulus_GPa": 213, "poisson_ratio": 0.28, "elastically_stable": true, "elastic_constants_GPa": {"C11": 298, "C12": 99.3, "C13": 96.0, "C33": 292, "C44": 72.7, "C66": 75.6}, "density_g_per_cm3": 9.52, "hydrostatic_bulk_modulus_GPa": 163, "bulk_modulus_bounds_GPa": [163, 163], "shear_modulus_bounds_GPa": [82.2, 84.0], "universal_anisotropy_index": 0.11, "bulk_over_shear_modulus": 1.97, "young_moduli_along_x_y_z_GPa": [249, 249, 246], "linear_compressibilities_along_x_y_z_per_TPa": [2.01, 2.01, 2.1], "longitudinal_sound_speed_km_per_s": 5.37, "transverse_sound_speed_km_per_s": 2.95, "mean_sound_speed_km_per_s": 3.29, "debye_temperature_K": 382, "minimum_lattice_thermal_conductivity_W_per_m_K": 0.95}, "structure": {"cell": {"a": 5.888, "c": 11.726}, "sites": [["Nb", "8c", 0, 0, 0.2403], ["Co", "8d", 0.2376, 0.25, 0.125], ["Ga", "4a", 0, 0, 0], ["Bi", "4b", 0, 0, 0.5]], "relaxed_in": "r²SCAN", "starting_structure": "a calculated one from the Open Quantum Materials Database"}, "ground_state": {"method": "r²SCAN", "program": "dft", "energy_above_hull_meV_per_atom": 74, "magnetic_order": "none"}, "run_times": {"this_property": ["r²SCAN relaxation in a fixed cell for the elastic constants, 4 runs (12 atoms, 5×5×5 k-mesh): from 14 s (3 steps) to 22 s (4 steps) on 16 vCPUs (AMD EPYC), summing to 80 s."]}}